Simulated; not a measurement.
{"formula": "BiGa2Al(BO3)4", "space_group": "C2", "property": "refractive index and optical absorption", "method": {"name": "r²SCAN by independent particles, moved to HSE06's gap, without excitons, local fields, phonons or spin–orbit coupling", "program": "dft", "known_error": "In our tests on 54 crystals with direct gaps over 1.2 eV, it missed the refractive index measured below the gap by 3% on average, while Abbe numbers were about a quarter too high, and absorption near the edge was often only half the measured."}, "notes": ["If p, d or f levels of Bi form a band edge, spin–orbit coupling mixes them, which can shrink the spread between polarisations.", "The onsets share the error of HSE06's gap. In our tests on 56 compounds of Tl, Pb or Bi, HSE06 without spin–orbit coupling missed the measured gap by 0.5 eV on average, and was usually too wide.", "Coordinates of k are in the reciprocal axes of the conventional cell.", "The remaining notes are on the crystal's structure and ground state.", "With spin–orbit coupling a gap in r²SCAN is usually too narrow, so it needn't be nearer the real one than the gap without."], "caution": "Some of these results are doubtful; see the notes after them.", "values": {"refractive_index_at_long_wavelengths": 1.88, "electronic_permittivity": 3.52, "refractive_index_at_589_nm": 1.9, "refractive_index_at_589_nm_by_polarisation": {"at 49° from a": 1.85, "along b": 1.93, "at 26° from c": 1.93}, "birefringence_at_long_wavelengths": 0.081, "birefringence_at_589_nm": 0.086, "abbe_number": 44, "onset_of_direct_absorption_at_1_per_μm_eV": 5.57, "onset_above_band_gap_eV": 0.16, "onset_of_direct_absorption_at_10_per_μm_eV": 5.72, "direct_absorption_at_589_nm_per_μm": 0, "efficiency_of_an_ideal_solar_cell_0.5_μm_thick_by_direct_absorption_percent": 0.0}, "structure": {"cell": {"a": 7.351, "b": 9.45, "c": 6.007, "beta": 113.42}, "sites": [["Bi", "2a", 0, -0.0005, 0], ["Ga", "4c", 0.2248, 0.2219, 0.5557], ["Al", "2a", 0, 0.554, 0], ["B", "2b", 0, 0.4998, 0.5], ["B", "2b", 0, 0.9442, 0.5], ["B", "4c", 0.222, 0.2776, 0.0556], ["O", "2b", 0, 0.0896, 0.5], ["O", "2b", 0, 0.3535, 0.5], ["O", "4c", 0.0672, 0.5717, 0.3461], ["O", "4c", 0.0919, 0.8763, 0.3731], ["O", "4c", 0.1719, 0.2013, 0.2169], ["O", "4c", 0.1975, 0.421, 0.0286], ["O", "4c", 0.1999, 0.7031, 0.0842]], "relaxed_in": "r²SCAN", "starting_structure": "a calculated one from the Materials Project"}, "ground_state": {"method": "r²SCAN", "program": "dft", "energy_above_hull_meV_per_atom": 8, "magnetic_order": "none"}, "notes_on_the_results": {"notes": ["Every transition is moved up by 0.82 eV, which makes the least direct gap 5.57 eV, as in HSE06. The band gap in HSE06 is 5.42 eV, and without phonons nothing is absorbed between the two.", "The transition across r²SCAN's least direct gap, at a point near k = (0.58, 0.32, −0.54), is allowed: its Kane energy 2|p|²/m is 1.04 eV, as a mean over polarisations.", "Some polarisation reaches 1 per μm at 5.57 eV, and at 5.76 eV all of them do, a spread of 0.18 eV. The first polarisation lies at 31° from c and the last at 54° from a, 90° apart.", "Up to 13 eV, the mean ε₂, smoothed, has peaks of 2.6 at 6.4 eV, 3.8 at 8.5 eV and 3.4 at 10.0 eV.", "Spin–orbit coupling, which is left out, narrows the least direct gap by 1.14 eV, and may move the onsets by as much.", "The remaining notes are on the crystal's structure and ground state.", "Without spin–orbit coupling, a wide gap in r²SCAN of an oxide of Bi is typically within about 10% of the measured edge of absorption."]}, "run_times": {"this_property": ["HSE06 single point with band energies (20 atoms, 36 k-points, bands at 6 k-points): 40 s on 16 vCPUs (AMD EPYC).", "r²SCAN single point with independent-particle optics, 2 runs (20 atoms, 100 k-points): 35 s (1 k-point for the optics, 33 empty bands) and 6.3 min (48 empty bands) on 4 vCPUs (AMD EPYC).", "Together these used 38 vCPU-minutes."]}}